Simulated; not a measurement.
{"formula": "GeVO2", "space_group": "C2/m", "property": "magnetocrystalline anisotropy and orbital moments", "method": {"name": "r²SCAN with spin–orbit coupling, by second variation with a local stand-in for r²SCAN's exchange–correlation kernel in the spins' response", "program": "dft", "known_error": "On 20 ferromagnetic metals in our tests, given their measured structures and orders, it had the measured easy direction for 15 and the anisotropy constant within a factor of two for 10, but another order can reverse its sign."}, "notes": ["These values belong to the calculated collinear order, which may well not be the real one, and another order would have others.", "The finest k-mesh has 4,200 points, with 64 empty bands and a smearing of 0.1 eV.", "The remaining notes are on the crystal's structure and ground state.", "r²SCAN+U can choose the wrong magnetic order, or give one to a crystal that really has none.", "With a U, an order of the d orbitals can distort a crystal far more than it really does."], "caution": "The crystal's structure or ground state is in some doubt; see the notes after the results.", "values": {"anisotropy_constant_MJ_per_m3": null}, "structure": {"cell": {"a": 5.191, "b": 2.938, "c": 6.555, "beta": 104.27}, "sites": [["Ge", "2a", 0, 0, 0], ["V", "2d", 0, 0.5, 0.5], ["O", "4i", 0.108, 0, 0.333]], "relaxed_in": "r²SCAN+U (U = 1 eV on V)", "starting_structure": "a calculated one from the Alexandria database"}, "ground_state": {"method": "r²SCAN+U", "program": "dft", "energy_above_hull_meV_per_atom": 180, "magnetic_order": "antiferromagnetic"}, "notes_on_the_results": {"notes": ["None of the figures below is given as a value, since it is an oxide or a halide that comes out as a metal, which is often false and then spoils the anisotropy.", "Spin–orbit coupling is added to the collinear state by second variation. In r²SCAN the spin moments within atomic spheres are V ±1.42 μB. This calculation leaves out the U, so its moments and gap differ from the ground state's.", "The easiest direction comes out as b. Spins along [103] cost 0.075 meV per magnetic atom more, and along [1 0 −0.02], the hardest, 0.184. The barrier between the first two is K = 0.249 MJ/m³, to within about 0.004 from the k-points and their smearing.", "Orbital moments within atomic spheres, in second variation, with the spins along b and then along [103], and positive where parallel to the atom's spin: V −0.042 and −0.028 μB.", "In the calculated order, spins are parallel out to 2.94 Å, and opposed in all of the V–V pairs at 2.98 Å. The real crystal's pattern can be another.", "The remaining notes are on the crystal's structure and ground state.", "The crystal's relaxation began in space group R-3m with 4 atoms in the primitive cell, and didn't keep that symmetry.", "Against the structure on which the magnetic orders were first compared, the lowest one's relaxation strains the crystal by up to 1.4%.", "The crystal comes out as a metal with its U, which suits insulators: a U favours moments, and an order of charges or orbitals that would open a gap can be missed."]}, "run_times": {"this_property": ["r²SCAN single point with force-theorem magnetic anisotropy, 2 runs (8 atoms, 525 k-points, spin-polarised): 36 s and 2.0 min (4,200-point k-mesh for the non-self-consistent bands) on 16 vCPUs.", "pymatgen, Ewald sums of magnetic dipoles: 1 s on 4 vCPUs (Intel Xeon).", "Together these used 42 vCPU-minutes."]}}